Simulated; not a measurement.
{"formula": "LaNiBi", "space_group": "F-43m", "property": "refractive index and optical absorption", "method": {"name": "r²SCAN by independent particles, moved to HSE06's gap, without excitons, local fields, phonons or spin–orbit coupling", "program": "dft", "known_error": "In our tests on 54 crystals with direct gaps over 1.2 eV, it missed the refractive index measured below the gap by 3% on average, while Abbe numbers were about a quarter too high, and absorption near the edge was often only half the measured."}, "notes": ["r²SCAN misplaces the f levels of La, so the transitions from or to them are unreliable.", "The onsets share the error of HSE06's gap. In our tests on eight compounds of Cr, Fe, Co or Ni without moments, HSE06's gap was always wider than the measured one, by 0.5 to 2.3 eV, about as much as it lay above plain r²SCAN's.", "The remaining notes are on the crystal's structure and ground state.", "Without spin–orbit coupling, the gap in r²SCAN of a compound of Pb, Bi or Po can be far wider than the real one, as it is in PbTe and Bi₂Te₃.", "With spin–orbit coupling a gap in r²SCAN is usually too narrow, so it needn't be nearer the real one than the gap without."], "caution": "Some of these results are doubtful; see the notes after them.", "structure": {"cell": {"a": 6.705}, "sites": [["La", "4a", 0, 0, 0], ["Ni", "4c", 0.25, 0.25, 0.25], ["Bi", "4b", 0.5, 0.5, 0.5]], "relaxed_in": "r²SCAN", "starting_structure": "a calculated one from the Open Quantum Materials Database"}, "values": {"refractive_index_at_long_wavelengths": 4.17, "electronic_permittivity": 17.4, "refractive_index_at_589_nm": 4.61, "abbe_number": null, "onset_of_direct_absorption_at_1_per_μm_eV": 1.42, "onset_above_band_gap_eV": 0.87, "onset_of_direct_absorption_at_10_per_μm_eV": 1.62, "direct_absorption_at_589_nm_per_μm": 60, "efficiency_of_an_ideal_solar_cell_0.5_μm_thick_by_direct_absorption_percent": 8.1}, "ground_state": {"method": "r²SCAN", "program": "dft", "energy_above_hull_meV_per_atom": 115, "magnetic_order": "none"}, "notes_on_the_results": {"notes": ["Every transition is moved up by 0.49 eV, which makes the least direct gap 1.38 eV, as in HSE06. The band gap in HSE06 is 0.55 eV, and without phonons nothing is absorbed between the two.", "The transition across r²SCAN's least direct gap, at Γ, is allowed: its Kane energy 2|p|²/m is 7.98 eV, as a mean over polarisations. That is summed over the 3 transitions within about 0.03 eV of the lowest.", "Up to 8 eV, the mean ε₂, smoothed, has peaks of 27 at 1.9 eV, 19 at 4.8 eV and 5.3 at 7.6 eV.", "Light of 589 nm lies above the direct gap, so the index there is the real part of a complex one, which we haven't tested and which can change fast with the wavelength. The index doesn't rise from 656 nm to 486, where it is 5.43 and 3.50, so it has no Abbe number.", "Sunlight (AM1.5G) offers 64.7 mA/cm² above the band gap of 0.55 eV, of which a film 500 nm thick on a mirror, with no reflection at its front, absorbs 32.2 by direct transitions. With only the radiative loss of a perfect absorber with that gap, a film's efficiency would be 8.1%. With so indirect a gap a real film also absorbs with a phonon's help, as silicon does, and could be far more efficient.", "Spin–orbit coupling, which is left out, narrows the least direct gap by 0.45 eV, and may move the onsets by as much. A solar cell's efficiency could be far from this one.", "The remaining notes are on the crystal's structure and ground state.", "Learned potentials relaxed some other structures of this formula and put them higher, and DFT didn't calculate them, so one may still be lower."]}, "run_times": {"this_property": ["HSE06 single point with band energies (3 atoms, 6×6×6 k-mesh, bands at 4 k-points): 19 s on 16 vCPUs (AMD EPYC).", "r²SCAN single point with independent-particle optics, 2 runs (3 atoms, 432 k-points): 9 s (1 k-point for the optics, 23 empty bands) and 23 s (32 empty bands) on 4 vCPUs (AMD EPYC).", "Together these used 7.2 vCPU-minutes."]}}